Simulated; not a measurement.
{"formula": "GaCrRhO6", "space_group": "P4_2nm", "property": "orbital make-up of the electronic states", "method": {"name": "r²SCAN, with Löwdin's projections of the states", "program": "our DFT code", "known_error": "In our tests on 61 crystals, our DFT code and VASP agreed within 0.05 eV on a centre and 1 point on a share nine times in ten, but another choice of orbitals often changes a share by 10 to 60% of itself, and typically moves a centre by 0.1 eV, or by 0.3 for an early metal's d and 0.7 for a metal's p."}, "notes": ["Our DFT code projects the states on free atoms' orbitals, made orthogonal by Löwdin's method, and our own script averages over energy, so counts and shares are approximate.", "A shell's centre is the mean energy of the middle 80% of its filled states, over all its element's atoms, and its marks are the means around their 10% and 90% points. Its count includes its share of the bonds, so a formally empty shell has one too.", "What a shell has below the lowest energy that is counted, as in the 2s bands of N, O and F, is left out, so its count can be short.", "Energies are from the Fermi level, and states are counted down to −12 eV, or −17 for Ga 4s. A shell may have gaps between its marks, so its centre is a mean and needn't be a level. Weight in a distant band can pull a mark far out, and the centre too.", "Densities of states are of both spins, and are converged to about 5%, except beside narrow peaks and in dips. Those at the Fermi level are averaged over about 0.1 eV, so beside a steep edge they take in its tail.", "The rest of the states lies in shells that aren't named, such as most elements' outer s, or in no orbital, as between the atoms. Most metals' empty p shells aren't projected on, so their neighbours' counts and shares take in part of that weight.", "The remaining notes are on the crystal's structure and ground state.", "Without a U, r²SCAN can turn an insulating oxide or halide with moments into a metal.", "r²SCAN can give a metal moments that are too large, or that the real one lacks, and can choose the wrong order."], "caution": "The crystal's structure or ground state is in some doubt; see the notes after the results.", "values": {"filled_shells": {"Ga 4s": {"electrons_per_atom": 0.5, "centre_eV": -6.51, "lower_mark_eV": -7.8, "upper_mark_eV": -2.3}, "Ga 4p": {"electrons_per_atom": 0.7, "centre_eV": -4.84, "lower_mark_eV": -6.8, "upper_mark_eV": -1.7}, "Cr 3d": {"electrons_per_atom": 3.9, "centre_eV": -3.28, "lower_mark_eV": -6.3, "upper_mark_eV": -0.5}, "Rh 4d": {"electrons_per_atom": 6.8, "centre_eV": -3.54, "lower_mark_eV": -6.7, "upper_mark_eV": -0.6}, "O 2p": {"electrons_per_atom": 4.8, "centre_eV": -3.57, "lower_mark_eV": -6.5, "upper_mark_eV": -1.0}}, "states_at_the_fermi_level_per_eV_per_atom": 0.28, "mean_states_per_eV_per_atom_in_ranges_from_the_fermi_level": {"−1.5 to 0 eV": 0.61, "−0.3 to 0 eV": 0.29, "0 to 0.3 eV": 0.3, "0 to 1.5 eV": 0.22}, "shares_at_the_fermi_level_percent": {"O 2p": 46, "Cr 3d": 27, "Rh 4d": 23, "Ga 4p": 1, "the rest": 2}, "states_at_the_fermi_level_per_eV_per_atom_of_its_element": {"Ga 4s": 0.007, "Ga 4p": 0.022, "Cr 3d": 0.68, "Rh 4d": 0.58, "O 2p": 0.19}}, "structure": {"cell": {"a": 4.471, "c": 8.942}, "sites": [["Ga", "2a", 0, 0, 0], ["Cr", "2a", 0, 0, 0.3318], ["Rh", "2a", 0, 0, 0.6671], ["O", "4c", 0.1906, 0.1906, 0.4937], ["O", "4c", 0.1931, 0.1931, 0.1714], ["O", "4c", 0.2019, 0.2019, 0.834]], "relaxed_in": "r²SCAN", "starting_structure": "a calculated one from the Alexandria database"}, "ground_state": {"method": "r²SCAN", "program": "our DFT code", "energy_above_hull_meV_per_atom": 86, "magnetic_order": "ferrimagnetic"}, "notes_on_the_results": {"notes": ["Within 1.5 eV of the Fermi level the density of states, per eV and atom and averaged over about 0.1 eV, is highest (0.85) at −0.95 eV. It stays above half of that from −2.28 to −0.28 eV, which reaches beyond those 1.5 eV. Unaveraged, it is under 0.002, as in a gap or a very light band, from about +1.37 to +1.57 eV.", "The remaining notes are on the crystal's structure and ground state.", "The ground state leaves out spin–orbit coupling, which is strong on Rh, and can change or remove the moments, and with them the order and any gap."]}, "run_times": {"this_property": ["Our DFT code, r²SCAN single point with density of states (18 atoms, 256 k-points, 1,800-point k-mesh for the density of states, spin-polarised): 1.9 min on 16 vCPUs (Intel Xeon)."]}}